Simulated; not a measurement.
{"formula": "Ag2HgCl6", "space_group": "P2_1/c", "property": "a calculation that gave no result", "of": {"calculation": "a fit to the energies of spin orders", "settings": {"transition": "Néel"}}, "method": {"name": "a fit to the energies of spin orders, for the crystal as relaxed in r²SCAN+rVV10", "program": "The DFT code for the ground state"}, "notes": ["The remaining notes are on the crystal's structure and ground state.", "r²SCAN+rVV10 can choose the wrong magnetic order, or give one to a crystal that really has none."], "caution": "The crystal's structure or ground state is in some doubt; see the notes after the results.", "structure": {"cell": {"a": 6.49, "b": 5.874, "c": 12.686, "beta": 114.82}, "sites": [["Ag", "4e", 0.3314, -0.008, 0.8271], ["Hg", "2a", 0, 0, 0], ["Cl", "4e", 0.04, 0.2449, 0.8392], ["Cl", "4e", 0.315, 0.7449, 0.4845], ["Cl", "4e", 0.3762, 0.2612, 0.1821]], "relaxed_in": "r²SCAN+rVV10", "starting_structure": "a calculated one from the Alexandria database"}, "ground_state": {"method": "r²SCAN+rVV10", "program": "dft", "energy_above_hull_meV_per_atom": 25, "magnetic_order": "antiferromagnetic"}, "notes_on_the_results": {"notes": ["The calculation in r²SCAN+rVV10 gave no ordering temperature. The couplings were to be fitted to the energies of collinear orders. 14 runs were made, in cells of up to 36 atoms, of which 10 are left out, for moments that changed their sizes or directions. The k-meshes have 32 to 48 points. That leaves too few to fix the couplings, so there are no values. Spins that turn over or change size with their order don't follow a Heisenberg model.", "The remaining notes are on the crystal's structure and ground state.", "The crystal's strongest bonds, judged by their lengths, formed layers before its relaxation, and now form a three-dimensional network.", "The ground state's band edges weren't searched for again with spin–orbit coupling, so its gap with that may be too wide.", "In r²SCAN+rVV10, a gap as narrow as this crystal's is often half the real one, or less."]}, "run_times": {"this_calculation": ["r²SCAN+rVV10 single point, 25 runs (spin-polarised): from 8 s (18 atoms, 48 k-points) to 72 s (36 atoms, 24 k-points) on 16 vCPUs, summing to 14 min."]}}